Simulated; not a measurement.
{"formula": "LaNiC2", "space_group": "Amm2", "property": "optical response and colour of a metal", "method": {"name": "r²SCAN", "program": "dft", "known_error": "In our tests on 21 metals, its reflectance near 633 nm missed the measured one by 4 percentage points in the median, but by 19 to 28 in copper, TiN and AuAl₂, and in an earlier test by 38 in VN."}, "notes": ["The spectrum is that of independent particles, without local fields or spin–orbit coupling. The free electrons' damping isn't calculated, but taken as 0.1 eV. The transitions between bands are smeared by 0.1 eV, and their lifetimes, which would smooth peaks and dips, are left out.", "A reflectance is a flat surface's at normal incidence, and the colour is that of its mirror reflection in daylight. They and ε are means over polarisations. The film is free-standing and has that mean ε, and the sunlight is AM1.5G. The sphere is far smaller than the wavelength, and a value for a range is a mean over photon energy.", "r²SCAN misplaces the f levels of La, so the transitions from or to them are unreliable.", "The lowest plasmon is taken as the first energy at which ε₁ rises through zero with an ε₂ under 2, or under 5 if that zero is sharp. The strongest peak of energy loss can lie far higher. Over 8 eV ε₁ often grazes zero, so the plasmon can be many eV wide, and another zero could have counted. Its energy hasn't been tested against measurement."], "values": {"unscreened_plasma_energy_of_free_electrons_eV": 3.13, "least_unscreened_plasma_energy_over_polarisations_eV": 2.56, "polarisation_of_plasmon_and_onset": "along a", "lowest_plasmon_eV": 13.67, "interband_onset_eV": 0.49, "reflectance_percent": {"450 nm": 37, "550 nm": 36, "633 nm": 38, "650 nm": 40}, "permittivity_at_633_nm": {"ε1": 3.8, "ε2": 11}, "interband_ε2": {"0.5 eV": 3.0, "0.75 eV": 4.2, "1 eV": 6.8, "1.25 eV": 9.6, "1.5 eV": 14, "2 eV": 11, "3 eV": 10, "5 eV": 5.6}, "colour_CIELAB": {"L*": 67, "a*": 2, "b*": -1, "C*": 2}, "sunlight_absorbed_by_an_opaque_piece_percent": 59, "daylight_through_a_10_nm_film_percent": 38, "width_of_hyperbolic_range_eV": 0.17, "absorption_of_a_small_sphere_in_water_um2_per_um3": {"400 to 700 nm": 14, "700 to 1350 nm": 6.3}, "mean_interband_ε2_from_800_to_2500_nm": 7.5}, "structure": {"cell": {"a": 4.012, "b": 4.535, "c": 6.115}, "sites": [["La", "2a", 0, 0, 0], ["Ni", "2b", 0.5, 0, 0.3889], ["C", "4e", 0.5, 0.1495, 0.6986]], "relaxed_in": "r²SCAN", "starting_structure": "a calculated one from the Materials Project"}, "ground_state": {"method": "r²SCAN", "program": "dft", "energy_above_hull_meV_per_atom": 0, "magnetic_order": "none"}, "notes_on_the_results": {"notes": ["The free electrons' plasma energy is 3.13 eV (3.8 along a, 3.0 along b and 2.6 along c). The plasmon is given for light polarised along a, where the crystal conducts best. That polarisation's ε₁ first rises through zero at 1.05 eV, but with an ε₂ of 5.7 that is too damped to count as a plasmon. The lowest zero that is sharp, or has little loss, is the plasmon at 13.67 eV.", "Up to 8 eV, the mean ε₂ of the transitions between bands has a local peak of 18 at 1.7 eV. For light polarised along a, the ε₂ of the transitions between bands first reaches 1 at 0.49 eV. A clear window, in which it stays under 1 just above the plasmon, is looked for only where the plasmon lies under 5 eV.", "At 633 nm, by axis, ε is 3.2 + 6.2i along a, 4.2 + 13i along b and 3.9 + 15i along c. Depending on the polarisation, it reflects 28% along a, 42% along b and 45% along c, a contrast of 18 points by the unrounded values.", "Between 0.5 and 5 eV, a small sphere of it in water absorbs with its most prominent peak at 0.91 eV, where its cross-section for each volume is 7.4 μm² per μm³ and ε is −3.5 + 5.4i for the polarisation that absorbs most. By 5 eV that cross-section has risen further, to 46. The sphere's plasmon needs ε₁ near −3.5 and a small ε₂.", "From 0.69 eV to 0.86 eV the crystal is hyperbolic: ε₁ is negative for one polarisation and positive for another, and in both larger in size than ε₂. The loss matters least at 0.79 eV, where ε is −8.8 + 5.4i along a, 7.8 + 7.0i along b and 11 + 6.7i along c. Its lower end is set by the positive ε₁, where ε is 7.2 + 7.3i along c. Its upper end is set by the negative ε₁, where ε is −5.0 + 5.3i along a."]}, "run_times": {"this_property": ["r²SCAN single point with independent-particle optics (4 atoms, 1,152 k-points, 35 empty bands): 15 min on 4 vCPUs (Intel Xeon)."]}}